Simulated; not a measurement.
{"series": "Interstitials in monolayer MoS₂ under 2% biaxial compression", "what_changes": "what is put in", "about": "These values are gathered from the members' own records, and the series may have further members that aren't given here. A pair of members is compared in the methods that have both. The methods disagree on it if two put it in opposite orders, each by more than any stated margin, and it's otherwise too close to tell if one is within that margin. Signs are counted likewise. A percentage is null where the mean size is within the margin. Agreement between methods doesn't show that they're right.", "quantities": [{"quantity": "the neutral defect's formation energy, with every element from its own phase, in eV", "methods_and_checks": ["Plane-wave DFT, of single defects or pairs in free-standing monolayers, in cells of 72 to 252 sites at Γ, with no spin–orbit coupling. Each charge's lowest shape and spin was searched for, and charged cells are corrected to a lone defect. HSE06, r²SCAN+rVV10 and rev-vdW-DF2 are relaxed on their own lattices. The screened hybrid, whose exact exchange follows the sheet's screening, is a single point on HSE06's structure. X_Y is X on a site of Y, v a vacancy, ad an adatom and i an interstitial. The levels missed their lab check, by about 15% of the gap against 12 that were measured on substrates, and ordered those no better than chance. HSE06's type of doping was right in 24 of 26 cases. No formation energy was checked against a measurement."], "members": [{"member": "H_i", "note": "At the charge 0 the same atoms were 0.3 eV lower as another defect, in HSE06, which isn't counted.", "HSE06": 2.02, "r²SCAN+rVV10": 1.9, "rev-vdW-DF2": 1.86}, {"member": "C_i", "note": "At the charge 0 the same atoms were 2.1 eV lower as another defect, in HSE06, which isn't counted.", "HSE06": 5.61, "r²SCAN+rVV10": 5.46, "rev-vdW-DF2": 5.19}, {"member": "S_i", "note": "At the charge 0 the same atoms were 6.4 eV lower as another defect, in HSE06, which isn't counted.", "HSE06": 7.6, "r²SCAN+rVV10": 7.34, "rev-vdW-DF2": 7.07}, {"member": "Ti_i", "note": "At the charge 0 the same atoms were 2.3 eV lower as another defect, in HSE06, which isn't counted.", "HSE06": 4.03, "r²SCAN+rVV10": 3.96, "rev-vdW-DF2": 4.07}, {"member": "Mo_i", "note": "At the charge 0 the same atoms were 1.8 eV lower as another defect, in HSE06, which isn't counted.", "HSE06": 5.17, "r²SCAN+rVV10": 5.03, "rev-vdW-DF2": 4.94}], "agreement": {"margin": 0.1, "all methods": {"on_each_member's_sign": {"agree": 5, "disagree": 0}, "on_each_pair's_order": {"agree": 10, "disagree": 0}}, "r²SCAN+rVV10 against HSE06": {"on_each_member's_sign": {"agree": 5, "disagree": 0}, "on_each_pair's_order": {"agree": 10, "disagree": 0}, "mean_difference": -0.148, "mean_absolute_difference_as_percent_of_the_mean_size": 3.0, "mean_absolute_difference_in_changes_between_members_as_percent_of_their_mean_size": 3.2}, "rev-vdW-DF2 against HSE06": {"on_each_member's_sign": {"agree": 5, "disagree": 0}, "on_each_pair's_order": {"agree": 10, "disagree": 0}, "mean_difference": -0.26, "mean_absolute_difference_as_percent_of_the_mean_size": 5.6, "mean_absolute_difference_in_changes_between_members_as_percent_of_their_mean_size": 11.0}}}, {"quantity": "the (+1/0) level, in eV above the middle of each method's own gap", "methods_and_checks": ["Plane-wave DFT, of single defects or pairs in free-standing monolayers, in cells of 72 to 252 sites at Γ, with no spin–orbit coupling. Each charge's lowest shape and spin was searched for, and charged cells are corrected to a lone defect. HSE06, r²SCAN+rVV10 and rev-vdW-DF2 are relaxed on their own lattices. The screened hybrid, whose exact exchange follows the sheet's screening, is a single point on HSE06's structure. X_Y is X on a site of Y, v a vacancy, ad an adatom and i an interstitial. The levels missed their lab check, by about 15% of the gap against 12 that were measured on substrates, and ordered those no better than chance. HSE06's type of doping was right in 24 of 26 cases. No formation energy was checked against a measurement."], "members": [{"member": "H_i", "note": "HSE06's gap is 2.50 eV. At the charge 0 the same atoms were 0.3 eV lower as another defect, in HSE06, which isn't counted.", "HSE06": 0.31, "screened hybrid": 0.33, "r²SCAN+rVV10": 0.29, "rev-vdW-DF2": 0.29}, {"member": "C_i", "note": "HSE06's gap is 2.50 eV. At the charge +1 the same atoms were 1.4 eV lower as another defect, in HSE06, which isn't counted. At the charge 0 the same atoms were 2.1 eV lower as another defect, in HSE06, which isn't counted.", "HSE06": -0.49, "screened hybrid": -0.37, "r²SCAN+rVV10": -0.53, "rev-vdW-DF2": -0.67}, {"member": "S_i", "note": "HSE06's gap is 2.50 eV. At the charge +1 the same atoms were 5.1 eV lower as another defect, in r²SCAN+rVV10's rough search, which isn't counted. At the charge 0 the same atoms were 6.4 eV lower as another defect, in HSE06, which isn't counted. This interstitial is highly metastable, and pushes one of the host's atoms off its site at only some charges. Each form is the lowest that stayed inside the sheet, so its levels and its stable and mid-gap charges may join different centres, and depend on which forms count.", "HSE06": -0.28, "screened hybrid": -0.28, "r²SCAN+rVV10": -0.35}, {"member": "Ti_i", "note": "HSE06's gap is 2.50 eV. At the charge +1 the same atoms were 2.5 eV lower as another defect, in HSE06, which isn't counted. At the charge 0 the same atoms were 2.3 eV lower as another defect, in HSE06, which isn't counted.", "HSE06": -0.87, "screened hybrid": -0.83, "r²SCAN+rVV10": -0.77, "rev-vdW-DF2": -0.79}, {"member": "Mo_i", "note": "HSE06's gap is 2.50 eV. At the charge 0 the same atoms were 1.8 eV lower as another defect, in HSE06, which isn't counted.", "HSE06": -0.98, "screened hybrid": -0.95, "r²SCAN+rVV10": -0.89, "rev-vdW-DF2": -0.88}], "agreement": {"margin": 0.1, "all methods": {"on_each_member's_sign": {"agree": 5, "disagree": 0}, "on_each_pair's_order": {"agree": 8, "disagree": 0, "too_close_to_tell": 2}}, "screened hybrid against HSE06": {"on_each_member's_sign": {"agree": 5, "disagree": 0}, "on_each_pair's_order": {"agree": 9, "disagree": 0, "too_close_to_tell": 1}, "mean_difference": 0.042, "mean_absolute_difference_as_percent_of_the_mean_size": 7.2, "mean_absolute_difference_in_changes_between_members_as_percent_of_their_mean_size": 8.2}, "r²SCAN+rVV10 against HSE06": {"on_each_member's_sign": {"agree": 5, "disagree": 0}, "on_each_pair's_order": {"agree": 10, "disagree": 0}, "mean_difference": 0.012, "mean_absolute_difference_as_percent_of_the_mean_size": 10.9, "mean_absolute_difference_in_changes_between_members_as_percent_of_their_mean_size": 14.8}, "rev-vdW-DF2 against HSE06": {"on_each_member's_sign": {"agree": 4, "disagree": 0}, "on_each_pair's_order": {"agree": 5, "disagree": 0, "too_close_to_tell": 1}, "mean_difference": -0.005, "mean_absolute_difference_as_percent_of_the_mean_size": 14.3, "mean_absolute_difference_in_changes_between_members_as_percent_of_their_mean_size": 22.1}}}, {"quantity": "the (0/-1) level, in eV above the middle of each method's own gap", "methods_and_checks": ["Plane-wave DFT, of single defects or pairs in free-standing monolayers, in cells of 72 to 252 sites at Γ, with no spin–orbit coupling. Each charge's lowest shape and spin was searched for, and charged cells are corrected to a lone defect. HSE06, r²SCAN+rVV10 and rev-vdW-DF2 are relaxed on their own lattices. The screened hybrid, whose exact exchange follows the sheet's screening, is a single point on HSE06's structure. X_Y is X on a site of Y, v a vacancy, ad an adatom and i an interstitial. The levels missed their lab check, by about 15% of the gap against 12 that were measured on substrates, and ordered those no better than chance. HSE06's type of doping was right in 24 of 26 cases. No formation energy was checked against a measurement."], "members": [{"member": "H_i", "note": "HSE06's gap is 2.50 eV. At the charge 0 the same atoms were 0.3 eV lower as another defect, in HSE06, which isn't counted.", "HSE06": 1.2, "screened hybrid": 1.2, "r²SCAN+rVV10": 1.15, "rev-vdW-DF2": 1.11}, {"member": "C_i", "note": "HSE06's gap is 2.50 eV. At the charge -1, r²SCAN+rVV10 has another shape or spin than HSE06, and rev-vdW-DF2 starts from that. At the charge -1 the carrier is lower when spread over the cell in r²SCAN+rVV10, where a higher state that holds it is counted. At the charge 0 the same atoms were 2.1 eV lower as another defect, in HSE06, which isn't counted.", "HSE06": 1.42, "screened hybrid": 1.36, "r²SCAN+rVV10": 1.38}, {"member": "S_i", "note": "HSE06's gap is 2.50 eV. At the charge 0 the same atoms were 6.4 eV lower as another defect, in HSE06, which isn't counted. At the charge -1 the same atoms were 5.9 eV lower as another defect, in HSE06, which isn't counted. This interstitial is highly metastable, and pushes one of the host's atoms off its site at only some charges. Each form is the lowest that stayed inside the sheet, so its levels and its stable and mid-gap charges may join different centres, and depend on which forms count.", "HSE06": 0.84, "screened hybrid": 0.88, "r²SCAN+rVV10": 0.76}, {"member": "Ti_i", "note": "HSE06's gap is 2.50 eV. At the charge 0 the same atoms were 2.3 eV lower as another defect, in HSE06, which isn't counted.", "HSE06": 0.5, "screened hybrid": 0.52, "r²SCAN+rVV10": 0.49, "rev-vdW-DF2": 0.4}, {"member": "Mo_i", "note": "HSE06's gap is 2.50 eV. At the charge 0 the same atoms were 1.8 eV lower as another defect, in HSE06, which isn't counted.", "HSE06": 1.04, "screened hybrid": 1.06, "r²SCAN+rVV10": 1.05, "rev-vdW-DF2": 1.08}], "agreement": {"margin": 0.1, "all methods": {"on_each_member's_sign": {"agree": 5, "disagree": 0}, "on_each_pair's_order": {"agree": 9, "disagree": 0, "too_close_to_tell": 1}}, "screened hybrid against HSE06": {"on_each_member's_sign": {"agree": 5, "disagree": 0}, "on_each_pair's_order": {"agree": 10, "disagree": 0}, "mean_difference": 0.004, "mean_absolute_difference_as_percent_of_the_mean_size": 2.8, "mean_absolute_difference_in_changes_between_members_as_percent_of_their_mean_size": 10.0}, "r²SCAN+rVV10 against HSE06": {"on_each_member's_sign": {"agree": 5, "disagree": 0}, "on_each_pair's_order": {"agree": 9, "disagree": 0, "too_close_to_tell": 1}, "mean_difference": -0.034, "mean_absolute_difference_as_percent_of_the_mean_size": 3.8, "mean_absolute_difference_in_changes_between_members_as_percent_of_their_mean_size": 10.0}, "rev-vdW-DF2 against HSE06": {"on_each_member's_sign": {"agree": 3, "disagree": 0}, "on_each_pair's_order": {"agree": 2, "disagree": 0, "too_close_to_tell": 1}, "mean_difference": -0.05, "mean_absolute_difference_as_percent_of_the_mean_size": 8.4, "mean_absolute_difference_in_changes_between_members_as_percent_of_their_mean_size": 20.0}}}]}